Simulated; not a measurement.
{"property": "core-level binding energies and their shifts (XPS)", "surface": "bare Mo(110)", "species": "Ti(OMe)4 (tetramethoxotitanium), adsorbed whole. Its Ti is bonded to 2 Mo of the surface; 4 of its O are each bonded to 1 Mo of the surface.", "structure_from": "r²SCAN+rVV10 in our DFT code relaxed it, after a search with a learned potential. It's the lowest structure found in which the adsorbate stays whole, and its reactions, which may lead lower, weren't searched for. In that functional it lies at -3.42 eV from the clean slab and the free adsorbate.", "series": ["Core levels after adsorption of compounds of Ti on bare Mo(110), changing the ligands", "Core levels after adsorption of Ti(OMe)4 on the close-packed faces of bare metals, changing the metal", "Core levels after adsorption of Ti(OMe)4 on the metals, nitrides and oxides that meet in selective deposition, changing the surface"], "slab": "The slab was cut from the bulk crystal, with 4 atomic layers. The lowest 2 are held at the bulk's places. Here its cell has 64 Mo, Ti, 4 C, 4 O and 12 H in all, on 1.12 nm², which makes 0.89 of the added species per nm².", "definition": "A binding energy is the energy that takes one electron out of that atom's core shell, with the other electrons relaxed and the nuclei held, as in the main line of an X-ray photoelectron spectrum (XPS). It counts from the Fermi level. For a shift from a gas, the clean face's work function is added. A shift is this line less the other, so that a positive one is a higher binding energy. Its initial-state part is the change in the depth of the shell's Kohn–Sham level without a hole, and its final-state part is the rest, which is negative where the hole is better screened. Satellites, multiplets and vibrations are left out.", "method": "Plane-wave PAW DFT in VASP 6.6.1, in r²SCAN, RPBE and PBEsol, all on that one structure, with a cutoff of 450 eV, real-space projectors, Gaussian smearing of 0.15 eV, a Γ-centred 3×3 mesh, and the Coulomb kernel cut off across the vacuum. The PAW files are Mo_sv, Ti_sv, C, O and H. Each energy is the difference of two self-consistent total energies, with and without the hole (ΔSCF). The hole is spherical and has no spin, and the rest of the core is frozen. The runs have no spin. The electron goes to the Fermi level. Our own classical correction, for a charge and its mirror image with the calculated dipole, takes out the repulsion of the hole's periodic images. Charges are Bader's, from critic2, and count the hole's own. They're only a rough guide to a shift, since a hole makes its atom's basin swell, and the border between two atoms of one element moves easily. So a species' gain of Bader electrons overstates what the hole draws from the slab, most of all where its atom is bonded to the surface. A bond here is a distance within about 0.4 Å of the sum of two covalent radii.", "scale": "The calculation gives only differences, so each functional is made to match one measured line of each element, which no shift depends on: Ti 2p3/2 at 453.8 eV from the Fermi level in titanium (as given by the X-Ray Data Booklet); O 1s at 539.9 eV in H2O gas (as given by Ozaki et al., 2016); C 1s at 290.84 eV in CH4 gas (as given by Wang and Chong, 2025); Mo 3d5/2 at 227.9 eV from the Fermi level in molybdenum (as given by the X-Ray Data Booklet).", "known_errors": "Our lab check was on faces of metals, clean and with atoms or small molecules. r²SCAN missed 19 measured shifts of the substrate's own top atoms by 0.07 eV on average, or 20% of their mean size (RPBE by 0.06 eV and PBEsol by 0.06 eV), and by 0.1 at most, and had the right sign in 15 of the 15 of 0.2 eV or more. It missed 34 binding energies by 0.20 eV on average, or 0.05% (RPBE by 0.26 eV and PBEsol by 0.27 eV), and by 0.7 at most. In a change of those from one species or surface to another it missed by 0.29 eV, or 23% of the changes' mean size. That met our own marks. It had no case like this one, with such a species on this sort of substrate, so these values' errors may be larger. A transition metal's own line in a compound is less sure: r²SCAN missed 6 measured shifts of Ti, Cr, Fe and Co between gases by 0.45 eV on average, or 18% (HSE06 by 0.30 eV). The scale of Ti is set in a metallic crystal, and carries over to other materials less well. On such scales r²SCAN's binding energies of gases were off from measurements by -0.1 to +0.1 eV for Sn, -1.2 to -0.3 eV for Ti, -1.1 to -0.3 eV for Cr, +0.3 to +0.4 eV for Fe and +0.2 to +0.9 eV for Co (at most 0.3%), and no other element was tested. A distance between such a line and another element's has that error too, and shifts between like compounds should be surer. On the molecules by which we chose the PAW files, r²SCAN's shifts differed on average from those of all-electron PySCF, whose whole core relaxes, by 0.09 eV for Ti (3%; 3 molecules; 0.10 eV in the final-state part alone), 0.03 eV for O (2%; 8 molecules; 0.05 eV in the final-state part alone), 0.05 eV for C (1%; 10 molecules; 0.03 eV in the final-state part alone) and 0.17 eV for Mo (3%; 4 molecules; 0.04 eV in the final-state part alone). In tests on Al, Cu or Ru, a line moved by 0.02 eV on average and 0.07 at most with the holes twice as far apart, at the same coverage (6 holes, in PBEsol); by 0.01 eV on average and 0.02 at most with a finer k-mesh (6 holes, in PBEsol); by 0.04 eV on average and 0.14 at most with a cutoff of 600 eV and exact projectors (6 holes, in r²SCAN). At the top of a tall species the holes' distance moved one by 0.11 eV. No thicker slab of a metal was tested. No shift of a surface species from a free molecule was checked against measurements, and such a one also has the error of the face's vacuum level. The lines are for this coverage, and include the field of the species in the other cells. In three PBEsol tests outside metals, a quarter of the coverage moved a line by 0.14 to 0.37 eV, or 14 to 27% of the species' change to the vacuum level. A line also depends on its structure: bonds 0.02 Å shorter moved one molecule's Hf 4f by 0.22 eV.", "substrate": {"about": "Its own lines are of a hole in a supercell of 64 atoms of the bulk crystal, at the slab's calculated lattice. The scales' crystals have lattices of their own, so even a pure metal's line can differ a little from the one that sets its scale.", "binding_energy_eV": {"Mo 3d5/2": {"r²SCAN": 227.9, "RPBE": 227.9, "PBEsol": 227.9}}, "clean_face's_work_function_eV": {"r²SCAN": 4.63, "RPBE": 4.45, "PBEsol": 4.74}, "work_function_with_the_species_in_r²SCAN_eV": 3.22}, "lines": [{"line": "Ti 2p3/2", "atom": "Ti1", "which_is": "Ti in Ti(OMe)4, bonded to 4 O, and to 2 Mo of the surface", "atoms_like_it_with_itself": 1, "bond_lengths_ang": {"O": [1.95, 1.95, 2.0, 2.0], "surface Mo": [2.64, 2.64]}, "height_over_the_clean_face's_outermost_heavy_atom_ang": 2.1, "doubt": "So cases with and without spin compare poorly.", "binding_energy_eV": {"RPBE": 454.57, "PBEsol": 454.56}, "shifts": [{"from": "free Ti(OMe)4's Ti bonded to 4 O", "eV": {"RPBE": -3.35, "PBEsol": -3.01}, "initial-state_part_in_r²SCAN_eV": 0.26, "final-state_part_in_r²SCAN_eV": -3.7}], "in_r²SCAN": {"bader_charge_without_and_with_the_hole_e": [1.69, 1.32], "species'_gain_of_bader_electrons_with_the_hole": 1.21, "correction_for_the_hole's_images_already_included_eV": 0.0}}, {"line": "O 1s", "atom": "O2", "which_is": "O in Ti(OMe)4, bonded to C and Ti, and to Mo of the surface", "atoms_like_it_with_itself": 4, "bond_lengths_ang": {"C": [1.42], "Ti": [2.0], "surface Mo": [2.14]}, "height_over_the_clean_face's_outermost_heavy_atom_ang": 2.3, "binding_energy_eV": {"r²SCAN": 531.55, "RPBE": 531.51, "PBEsol": 531.67}, "shifts": [{"from": "free Ti(OMe)4's O bonded to C and Ti", "eV": {"r²SCAN": -0.72, "RPBE": -0.81, "PBEsol": -0.59}, "initial-state_part_in_r²SCAN_eV": 1.66, "final-state_part_in_r²SCAN_eV": -2.38}], "in_r²SCAN": {"bader_charge_without_and_with_the_hole_e": [-1.21, -0.76], "species'_gain_of_bader_electrons_with_the_hole": 0.61, "range_of_the_like_atoms'_initial-state_shifts_from_this_one_eV": [0.0, 0.08], "correction_for_the_hole's_images_already_included_eV": -0.01}}, {"line": "C 1s", "atom": "C3", "which_is": "C in Ti(OMe)4, bonded to 3 H and O", "atoms_like_it_with_itself": 4, "bond_lengths_ang": {"H": [1.09, 1.1, 1.1], "O": [1.42]}, "height_over_the_clean_face's_outermost_heavy_atom_ang": 3.2, "binding_energy_eV": {"r²SCAN": 286.27, "RPBE": 286.2, "PBEsol": 286.13}, "shifts": [{"from": "free Ti(OMe)4's C bonded to 3 H and O", "eV": {"r²SCAN": -1.04, "RPBE": -1.19, "PBEsol": -1.02}, "initial-state_part_in_r²SCAN_eV": 1.22, "final-state_part_in_r²SCAN_eV": -2.26}], "in_r²SCAN": {"bader_charge_without_and_with_the_hole_e": [0.51, -0.61], "species'_gain_of_bader_electrons_with_the_hole": 0.58, "range_of_the_like_atoms'_initial-state_shifts_from_this_one_eV": [0.0, 0.17], "correction_for_the_hole's_images_already_included_eV": -0.03}}, {"line": "Mo 3d5/2", "atom": "Mo4", "which_is": "surface Mo bonded to 10 Mo, and to O and Ti of the species", "atoms_like_it_with_itself": 2, "bond_lengths_ang": {"Mo": "2.67 to 3.34", "species O": [2.16], "species Ti": [2.64]}, "height_over_the_clean_face's_outermost_heavy_atom_ang": 0.1, "binding_energy_eV": {"r²SCAN": 227.79, "RPBE": 227.79, "PBEsol": 227.8}, "shifts": [{"from": "the substrate's own line", "eV": {"r²SCAN": -0.1, "RPBE": -0.11, "PBEsol": -0.1}, "initial-state_part_in_r²SCAN_eV": -0.03, "final-state_part_in_r²SCAN_eV": -0.07}], "in_r²SCAN": {"bader_charge_without_and_with_the_hole_e": [0.17, -0.27], "correction_for_the_hole's_images_already_included_eV": 0.0}}, {"line": "Mo 3d5/2", "atom": "Mo5", "which_is": "surface Mo bonded to 10 Mo, and to O of the species", "atoms_like_it_with_itself": 2, "bond_lengths_ang": {"Mo": "2.74 to 3.19", "species O": [2.14]}, "height_over_the_clean_face's_outermost_heavy_atom_ang": 0.2, "binding_energy_eV": {"r²SCAN": 227.96, "RPBE": 227.93, "PBEsol": 227.94}, "shifts": [{"from": "the substrate's own line", "eV": {"r²SCAN": 0.07, "RPBE": 0.03, "PBEsol": 0.05}, "initial-state_part_in_r²SCAN_eV": 0.21, "final-state_part_in_r²SCAN_eV": -0.14}], "in_r²SCAN": {"bader_charge_without_and_with_the_hole_e": [0.29, -0.16], "correction_for_the_hole's_images_already_included_eV": 0.0}}], "agreement_of_the_functionals": {"shifts_whose_sign_they_agree_on": 3, "shifts_whose_sign_they_disagree_on": 0, "other_shifts_within_0.1_eV_of_zero_in_one_or_more": 2, "their_mean_span": "0.17 eV, or 16% of the shifts' mean size"}, "clean_face's_top_atoms'_binding_energies_in_r²SCAN_eV": ["Mo bonded to 10 Mo, 0.0 Å deep: 227.71", "Mo bonded to 14 Mo, 2.1 Å deep: 228.03"], "structure": {"about": "In Å, with z along the outward normal. The atoms with lines are numbered, and the rest of the species and the slab's nearest atoms follow.", "cell_ang": [[10.891, 0.0, 0.0], [-3.63, 10.268, 0.0], [0.0, 0.0, 21.0]], "atoms": ["Ti1 0.00 0.00 0.00", "O2 -1.62 1.16 0.17", "C3 -2.69 0.99 1.08", "Mo4 -0.96 -1.36 -2.04", "Mo5 -1.80 1.27 -1.95", "H -3.23 0.06 0.87", "H -2.31 0.96 2.11", "H -3.39 1.83 0.98", "C 2.69 -0.99 1.08", "O 1.62 -1.16 0.17", "H 3.39 -1.83 0.98", "H 2.31 -0.96 2.11", "H 3.23 -0.06 0.87", "C 1.08 2.76 0.86", "O 1.14 1.58 0.10", "H 1.09 2.52 1.93", "H 0.17 3.33 0.63", "H 1.95 3.40 0.64", "C -1.09 -2.76 0.86", "O -1.14 -1.58 0.10", "H -1.09 -2.52 1.93", "H -0.17 -3.33 0.63", "H -1.96 -3.39 0.64", "Mo 1.80 -1.27 -1.95", "Mo 0.96 1.36 -2.04", "Mo -1.83 -2.59 -4.25", "Mo -3.68 -1.29 -2.12", "Mo 0.02 -3.91 -2.12", "Mo -4.54 1.28 -2.11", "Mo -2.72 3.85 -2.11", "Mo 0.00 0.00 -4.25", "Mo -2.71 -0.01 -4.23", "Mo -0.89 2.56 -4.24", "Mo -0.02 3.91 -2.12", "Mo -8.14 3.88 -2.15", "Mo -2.75 -3.88 -2.15", "Mo 0.89 -2.56 -4.24", "Mo -3.60 2.55 -4.23", "Mo -7.21 1.29 -2.12", "Mo -6.35 -1.28 -2.11"]}, "run_times": ["the ground state of a slab in VASP, in PBEsol and then RPBE and then r²SCAN (85 atoms): 3,244 s on 16 vCPUs (Intel Xeon).", "a core hole of a slab in VASP, in PBEsol and then RPBE and then r²SCAN, 5 runs (85 atoms): 2,223 to 4,164 s each on 16 vCPUs (AMD EPYC, Intel Xeon)."]}